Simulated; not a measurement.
{"formula": "SrZn3", "space_group": "Pmmn", "property": "relaxed structure and formation energy", "method": {"name": "r²SCAN", "program": "dft", "known_error": "On alloys and other crystals with few anions or none in our tests, it missed measured formation enthalpies by 0.05 eV per atom and volumes by 1.5% on average. Its competing phases and elements may have used any of our builds. Put on one zero, their energies agreed within 0.13 meV per atom in nine of ten, but about one magnetic run in fifty ended in another state."}, "notes": ["A learned potential took the relaxation's first steps, and DFT finished it. No distortion of lower symmetry was looked for, except any that an order of spins or orbitals brings, so the crystal may be unstable against one.", "The hull is built from a list of measured and predicted phases of these elements, in the same method. Most of those were relaxed by a learned potential and then loosely by DFT, which in a few left the potential's cell as it was.", "The states at the Fermi level are averaged over about 0.1 eV.", "A label such as Zn1 counts that element's sites, in the structure's order.", "The formation energy is relative to fcc Sr (ferromagnetic in r²SCAN, unlike the real metal; the moments lower that metal by about 8 meV per Sr atom) and hcp Zn."], "values": {"formation_energy_eV_per_atom": -0.239, "energy_above_hull_meV_per_atom": 14, "cohesive_energy_eV_per_atom": 1.79, "band_gap_eV": 0.0, "states_at_fermi_level_per_eV_per_atom": 0.4, "unenhanced_sommerfeld_coefficient_mJ_per_K2_per_mol_of_atoms": 0.94, "density_g_per_cm3": 5.3, "volume_Å3_per_atom": 22.23, "magnetic_order": "none", "dimensions_of_bonding": 3, "is_polar": false, "nearest_neighbours_Å": {"Zn–Zn": 2.57, "Sr–Zn": 3.32}, "neighbours": {"Sr": "14 Zn at 3.32 to 3.97 Å and 6 Sr (4 at 4.24 and 2 at 4.30 Å)", "Zn1": "6 Zn (4 at 2.57 and 2 at 2.61 Å) and 4 Sr (2 at 3.46 and 2 at 3.69 Å)", "Zn2": "6 Zn (2 at 2.57, 3 at 2.61 and 1 at 2.73 Å) and 4 Sr (2 at 3.32 and 2 at 3.43 Å)"}, "lowest_mixture_of_other_formulas": [{"formula": "SrZn5", "space_group": "Pnma", "share_of_atoms": 0.5, "formation_energy_eV_per_atom": -0.26, "structure_is_from": "the Materials Project"}, {"formula": "SrZn2", "space_group": "Imma", "share_of_atoms": 0.5, "formation_energy_eV_per_atom": -0.246, "structure_is_from": "the Materials Project"}], "energy_above_that_mixture_meV_per_atom": 14}, "structure": {"origin_choice": 2, "cell": {"a": 4.304, "b": 6.826, "c": 6.053}, "sites": [["Sr", "2a", 0.25, 0.25, 0.1075], ["Zn", "2b", 0.25, 0.75, 0.3409], ["Zn", "4e", 0.25, 0.0498, 0.6078]], "relaxed_in": "r²SCAN", "before_relaxation": {"source": "a calculated one from the Alexandria database", "space_group": "Pmmn", "origin_choice": 2, "cell": {"a": 4.395, "b": 6.459, "c": 6.374}, "sites": [["Sr", "2a", 0.25, 0.25, 0.1055], ["Zn", "2b", 0.25, 0.75, 0.3055], ["Zn", "4e", 0.25, 0.0351, 0.6152]]}}, "notes_on_the_results": {"notes": ["Learned potentials relaxed some other structures of this formula and put them higher, and DFT didn't calculate them, so one may still be lower. The nearest are in space groups Cmcm and P6_3/mmc, and are estimated to lie about 45 and 60 meV per atom higher.", "The relaxed crystal is itself among the listed phases, one built by analogy with a form of SrHg₃.", "No lower state came from starting with parallel spins."]}, "run_times": {"relaxation_and_ground_state": ["The learned potential PET-MAD, first guess at the structure, which DFT may not use (8 atoms): 11 s on 4 vCPUs (AMD EPYC).", "r²SCAN single point, 5 runs (8 atoms): from 7 s (200 k-points, light settings) to 22 s (480 k-points) on 4 vCPUs (AMD EPYC), summing to 57 s.", "r²SCAN relaxation, 2 runs (8 atoms): 11 s (210 k-points, 7 steps) and 11 s (480 k-points, 4 steps) on 16 vCPUs (AMD EPYC).", "r²SCAN single point with band energies (8 atoms, 240 k-points, bands at 220 k-points): 9 s on 16 vCPUs (AMD EPYC).", "Together these used 13 vCPU-minutes."]}}